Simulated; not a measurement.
{"formula": "SnSe", "space_group": "Fmm2", "property": "orbital make-up of the electronic states", "method": {"name": "r²SCAN+rVV10, with Löwdin's projections of the states", "program": "our DFT code", "known_error": "In our tests on 61 crystals, our DFT code and VASP agreed within 0.05 eV on a centre and 1 point on a share nine times in ten, but another choice of orbitals often changes a share by 10 to 60% of itself, and typically moves a centre by 0.1 eV, or by 0.3 for an early metal's d and 0.7 for a metal's p."}, "notes": ["Our DFT code projects the states on free atoms' orbitals, made orthogonal by Löwdin's method, and our own script averages over energy, so counts and shares are approximate.", "A shell's centre is the mean energy of the middle 80% of its filled states, over all its element's atoms, and its marks are the means around their 10% and 90% points. Its count includes its share of the bonds, so a formally empty shell has one too.", "Energies are from the Fermi level, and states are counted down to −17 eV. A shell may have gaps between its marks, so its centre is a mean and needn't be a level. Weight in a distant band can pull a mark far out, and the centre too.", "Densities of states are of both spins, and are converged to about 5%, except beside narrow peaks and in dips. Those at the Fermi level are averaged over about 0.1 eV, so beside a steep edge they take in its tail.", "The rest of the states lies in shells that aren't named, such as most elements' outer s, or in no orbital, as between the atoms.", "These states are calculated without spin–orbit coupling, which would split Se 4p and Sn 5p."], "caution": "The crystal's structure or ground state is in some doubt; see the notes after the results.", "structure": {"cell": {"a": 5.993, "b": 12.745, "c": 6.024}, "sites": [["Sn", "8c", 0, 0.1387, 0], ["Se", "8c", 0, 0.1488, 0.4751]], "relaxed_in": "r²SCAN+rVV10", "starting_structure": "a calculated one from the Alexandria database"}, "values": {"filled_shells": {"Sn 5s": {"electrons_per_atom": 1.8, "centre_eV": -6.32, "lower_mark_eV": -9.4, "upper_mark_eV": -1.2}, "Sn 5p": {"electrons_per_atom": 1.8, "centre_eV": null, "lower_mark_eV": null, "upper_mark_eV": -1.5}, "Se 4p": {"electrons_per_atom": 4.5, "centre_eV": -3.31, "lower_mark_eV": -6.7, "upper_mark_eV": -1.2}}, "states_at_the_fermi_level_per_eV_per_atom": 0.044, "mean_states_per_eV_per_atom_in_ranges_from_the_fermi_level": {"−1.5 to 0 eV": 0.32, "−0.3 to 0 eV": 0.07, "0 to 0.3 eV": 0.034, "0 to 1.5 eV": 0.26}, "shares_at_the_fermi_level_percent": {"Sn 5p": 45, "Se 4p": 27, "Sn 5s": 23, "the rest": 5}, "states_at_the_fermi_level_per_eV_per_atom_of_its_element": {"Sn 5s": 0.02, "Sn 5p": 0.04, "Se 4p": 0.024}}, "ground_state": {"method": "r²SCAN+rVV10", "program": "our DFT code", "energy_above_hull_meV_per_atom": 68, "magnetic_order": "none"}, "notes_on_the_results": {"notes": ["Part of Sn 5p lies far down, among the s bands, which pull its lower mark down to −12.5 eV, and can pull its centre too, which comes out at −4.31 eV, so neither is given as a value.", "Within 1.5 eV of the Fermi level the density of states, per eV and atom and averaged over about 0.1 eV, is highest (0.68) at the lower end of that range. Within 1.5 eV of the Fermi level it is lowest (0.032) at +0.05 eV.", "The remaining notes are on the crystal's structure and ground state.", "The crystal lies 68 meV per atom above another structure of this formula, one from the Materials Project in space group Pnma."]}, "run_times": {"this_property": ["Our DFT code, r²SCAN+rVV10 single point with density of states (4 atoms, 9×9×9 k-mesh, 16×16×16 k-mesh for the density of states): 24 s on 16 vCPUs (AMD EPYC)."]}}